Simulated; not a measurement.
{"formula": "HfTi3O8", "space_group": "P-1", "property": "barrier to an ion's migration", "of": {"ion": "O", "charge": -2, "mechanism": "vacancy", "path": "the easiest"}, "method": {"name": "r²SCAN in a supercell, on paths from nudged elastic bands in the learned potential PET-MAD", "program": "The DFT code, with UPET 0.3.1 and ASE 3.30 for the paths", "known_error": "For doubly charged ions in crystals without moments we have compared only four barriers with measurements, which plain r²SCAN missed by 0.1 to 0.3 eV, three of them too low."}, "notes": ["The barrier is the least energy, above the lowest form of one isolated vacancy, at which the hops that were found join into an endless path. The energy to make the vacancy, its binding to other defects, and zero-point motion are left out.", "The supercell has 96 atoms and repeats every 10.3 Å, with the crystal's lattice held. The vacancy is made by removing O²⁻, against a uniform background charge, so no polaron goes with it.", "The potential's own figures and the hops' lengths come from structures that the learned potential PET-MAD relaxed and DFT didn't. The potential was trained on r²SCAN, and has no notion of charge.", "DFT starts each form from the potential's structure, and can relax it into another, so two forms with one energy in DFT may have become the same.", "Within one search, any second potential only recalculates the energies, with no atom moved, and its figures aren't given here.", "An element's sites are numbered in the order in which the structure lists them.", "The search follows a limited number of forms and hops, and can miss a lower path.", "Fixed settings of the search for hops, unless a run says otherwise: BFGS relaxes the defect's forms to 0.015 eV/Å or for 150 steps, whichever comes first. Each hop is first relaxed halfway along, in up to 5 of the roomiest ways past the atoms in between. Only hops that may bear on a barrier, and a few more, get a band, by one of those ways. Another way gets one only if its middle lies below that band's top, so a lower way can be missed. A band starts with 5 to 9 images between its ends, and has springs of 1 eV/Å² and the improved tangent. FIRE moves it to 0.3 eV/Å or for 25 steps, and then, with its top image climbing and looser limits for the others, to 0.04 eV/Å or for 80 steps. A band that passes a resting place is split there. A top image that hasn't settled is then moved on its own, by BFGS. A hop is given up if its ends relax to other places, if over 0.12 eV/Å is left on its top image, or if an atom jumps over 2.2 Å between images. In a larger cell BFGS relaxes each form and saddle to 0.01 eV/Å or for 110 steps, with a saddle kept from moving along its band. Any band still running 120 minutes into the search is stopped, and so is any relaxation at 180 minutes.", "Fixed settings of DFT's correction of a hop: it takes up to 10 quasi-Newton steps, which start from the potential's force constants and move no atom over 0.2 Å. They end once the next is predicted to change the energy by under 0.02 eV, or 0.06 after the last that is allowed, and that change is added. A saddle whose first forces reach 0.15 eV/Å (rms) is also tested by a step off it, if any step is left.", "The values leave out spin–orbit coupling.", "The remaining notes are on the crystal's structure and ground state.", "The gap in r²SCAN is typically 20 to 30% too narrow, by our tests."], "caution": "Some of these results are doubtful; see the notes after them.", "structure": {"cell": {"a": 4.891, "b": 5.16, "c": 9.853, "alpha": 91.16, "beta": 90.99, "gamma": 99.23}, "sites": [["Hf", "2i", 0.2148, 0.2923, 0.228], ["Ti", "2i", 0.2172, 0.2761, 0.7245], ["Ti", "2i", 0.2349, 0.7904, 0.5234], ["Ti", "2i", 0.2372, 0.7901, 0.0265], ["O", "2i", 0.0377, 0.0412, 0.3764], ["O", "2i", 0.0461, 0.0427, 0.8702], ["O", "2i", 0.0598, 0.5562, 0.3781], ["O", "2i", 0.0687, 0.5327, 0.881], ["O", "2i", 0.4231, 0.6312, 0.6524], ["O", "2i", 0.4411, 0.1368, 0.5934], ["O", "2i", 0.4409, 0.6567, 0.1605], ["O", "2i", 0.4441, 0.1448, 0.0863]], "relaxed_in": "r²SCAN", "starting_structure": "an ordered model of a disordered alloy, made by putting other elements into a structure from the Materials Project or the Crystallography Open Database and relaxing it with the learned potential PET-OMat"}, "values": {"barrier_eV": 0.81, "path_crosses_the_crystal": "along [2 0 −1]", "hops_calculated_in_DFT": [{"between": "the split form on O4/O4 and the split form on O4/O4", "length_Å": 1.03, "direction": "along [0 1 −2]", "saddle_above_the_lowest_form_eV": 0.39}, {"between": "O6 and O1", "length_Å": 2.4, "saddle_above_the_lowest_form_eV": 0.56}, {"between": "O8 and O2", "length_Å": 2.48, "saddle_above_the_lowest_form_eV": 0.57}, {"between": "O2 and O1", "length_Å": 2.47, "saddle_above_the_lowest_form_eV": 0.67}, {"between": "the split form on O4/O4 and O7", "atoms_move_by_Å": [2.55, 1.73], "saddle_above_the_lowest_form_eV": 0.73}, {"between": "the split form on O4/O4 and O7", "atoms_move_by_Å": [2.55, 0.76], "saddle_above_the_lowest_form_eV": 0.73}, {"between": "O5 and O3", "length_Å": 2.42, "saddle_above_the_lowest_form_eV": 0.74}, {"between": "O8 and O8", "length_Å": 2.37, "saddle_above_the_lowest_form_eV": 0.81}, {"between": "O6 and O5", "length_Å": 2.67, "saddle_above_the_lowest_form_eV": 0.84}, {"between": "O3 and O3", "length_Å": 2.54, "direction": "along [1 1 −2]", "saddle_above_the_lowest_form_eV": 1.06}, {"between": "the split form on O4/O4 and O3", "atoms_move_by_Å": [2.63, 0.76], "saddle_above_the_lowest_form_eV": 1.07}, {"between": "O6 and O1", "length_Å": 2.86, "saddle_above_the_lowest_form_eV": 1.07}, {"between": "the split form on O4/O4 and O3", "atoms_move_by_Å": [2.63, 1.73], "saddle_above_the_lowest_form_eV": 1.07}, {"between": "O8 and the split form on O4/O4", "atoms_move_by_Å": [2.69, 1.73], "saddle_above_the_lowest_form_eV": 1.08}, {"between": "O8 and the split form on O4/O4", "atoms_move_by_Å": [2.69, 0.76], "saddle_above_the_lowest_form_eV": 1.08}, {"between": "the split form on O4/O4 and O2", "atoms_move_by_Å": [2.66, 0.76], "saddle_above_the_lowest_form_eV": 1.09}, {"between": "the split form on O4/O4 and O2", "atoms_move_by_Å": [2.66, 1.73], "saddle_above_the_lowest_form_eV": 1.09}, {"between": "O2 and O2", "length_Å": 2.64, "saddle_above_the_lowest_form_eV": 1.11}, {"between": "O6 and O7", "length_Å": 2.65, "saddle_above_the_lowest_form_eV": 1.12}, {"between": "the split form on O4/O4 and O2", "atoms_move_by_Å": [2.51, 0.76], "saddle_above_the_lowest_form_eV": 1.13}, {"between": "the split form on O4/O4 and O2", "atoms_move_by_Å": [2.51, 1.73], "saddle_above_the_lowest_form_eV": 1.13}, {"between": "O6 and O5", "length_Å": 2.62, "saddle_above_the_lowest_form_eV": 1.17}, {"between": "O1 and O3", "length_Å": 2.52, "direction": "along b", "saddle_above_the_lowest_form_eV": 1.17}, {"between": "O6 and O5", "length_Å": 2.77, "direction": "along [1 2 −2]", "saddle_above_the_lowest_form_eV": 1.17}, {"between": "O1 and O3", "length_Å": 2.64, "direction": "along b", "saddle_above_the_lowest_form_eV": 1.2}, {"between": "O8 and O7", "length_Å": 2.63, "saddle_above_the_lowest_form_eV": 1.24}], "energy_above_the_lowest_form_eV": {"O6": 0.0, "O8": 0.19, "the split form on O4/O4": 0.26, "O5": 0.47, "O7": 0.52, "O2": 0.54, "O1": 0.54, "O3": 0.7}, "neighbours_of_the_moving_ion": {"at_the_limiting_saddle": "2 Ti at 1.81 Å and 6 O at 2.46 to 2.83 Å", "nearest_other_atom_there": "O at 3.12 Å", "nearest_Ti_there_had_they_not_moved": "1.57 Å", "nearest_Ti_when_it_is_on_its_lattice_site": "2 at 1.92 to 2.02 Å"}, "by_the_learned_potential_alone": {"barrier_without_size_correction_eV": null, "energies_along_the_limiting_hop_without_size_correction_eV": [0.21, 0.47, 0.83, 0.96, 0.85, 0.49, 0.21], "limiting_hop_bows_by_Å": 0.0}}, "ground_state": {"method": "r²SCAN", "program": "dft", "energy_above_hull_meV_per_atom": 50, "magnetic_order": "none"}, "notes_on_the_results": {"notes": ["As the potential relaxes it in this supercell, without DFT, the vacancy is lowest at O6. It is 0.21 eV higher at O8; 0.28 eV higher when split, with one O between two empty sites, O4 and O4, that lie 2.47 Å apart (that O has 2 Ti at 1.95 to 2.06 Å and 1 Hf at 2.20 Å); 0.48 eV higher at O5; and 0.51 eV higher at O7. A plain vacancy at O4 isn't stable.", "The path also needs 1 other kind of hop, with a lower saddle, which this calculation left to the potential.", "The barrier isn't corrected for the strain between the defect and its periodic copies, which is often worth 0.1 eV. The potential's correction, from a cell of 288 atoms (13.8 Å), wasn't applied, since its energies shift there against each other by up to 0.69 eV, which is more than strain would explain, so the cell's size may matter more than usual.", "On the potential's vacancy and saddle, r²SCAN found forces of 0.11 eV/Å (rms). Relaxing them in r²SCAN moved atoms by up to 0.07 Å. That took 1 step for the vacancy and 1 step for the saddle.", "Of 62 candidate hops, the potential has a finished band for 32. With no correction for the cell's size, it has the limiting hop's top at 0.96 eV. The lowest hops that this calculation left to the potential are one from O6 to O6, of 2.43 Å, with its top at 0.13 eV; one from O8 to O7, of 2.73 Å, at 1.34 eV. Those with no finished band include one from O1 to O1, of 2.50 Å, whose roughly relaxed middle lies at 1.35 eV.", "No barrier is given for all three directions, since one candidate hop's saddle wasn't reached or wasn't sought, and the learned potential's rough energy halfway along it leaves open that this hop gives a lower path.", "The potential's own barrier has no value, since the vacancy's forms shift against each other by 0.57 eV between supercells of 96 and 288 atoms. Taken as they stand, its energies give 0.96 eV in this supercell."]}, "run_times": {"this_property": ["The learned potential PET-MAD, relaxations and nudged elastic bands for a vacancy's hops, then single points of the smaller cell in PET-OMat (95 atoms, at least 32 paths, minima and saddles relaxed again with 287 atoms): 44 min on 16 vCPUs (AMD EPYC).", "The learned potential PET-MAD, finite-difference Hessian to precondition DFT's steps, 34 runs (95 atoms): 77 s to 2.3 min each on 4 vCPUs, summing to 59 min.", "r²SCAN single point, 71 runs (95 atoms, 1 k-point, charged cell): 21 to 37 s each on 4 vCPUs (AMD EPYC), summing to 34 min.", "Together these used 18 vCPU-hours."]}}